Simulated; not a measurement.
{"formula": "Bi2IrO6", "space_group": "Pc", "property": "effective masses", "method": {"name": "HSE06 without spin–orbit coupling or phonons, as the bare bands' conductivity masses, averaged over each edge's carriers at 300 K", "program": "dft"}, "notes": ["Spin–orbit coupling on its heavy atoms can change the masses markedly.", "Coordinates of k are in the reciprocal axes of the conventional cell.", "The remaining notes are on the crystal's structure and ground state.", "Without a U, r²SCAN can turn an insulating oxide or halide with moments into a metal.", "The magnetic orders were compared without spin–orbit coupling, which is strong on Ir, and can change which is lowest.", "r²SCAN can give a metal moments that are too large, or that the real one lacks, and can choose the wrong order."], "caution": "Some of these results are doubtful; see the notes after them.", "structure": {"cell": {"a": 8.783, "b": 5.273, "c": 5.273, "beta": 106.88}, "sites": [["Bi", "2a", 0, 0.2373, 0], ["Bi", "2a", 0.3157, 0.2637, 0.6532], ["Ir", "2a", 0.6539, 0.2494, 0.2643], ["O", "2a", 0.1525, 0.0076, 0.8086], ["O", "2a", 0.159, 0.4916, 0.3129], ["O", "2a", 0.4325, 0.3274, 0.1432], ["O", "2a", 0.6019, 0.0486, 0.5361], ["O", "2a", 0.6997, 0.4483, 0.9863], ["O", "2a", 0.874, 0.1717, 0.3788]], "relaxed_in": "r²SCAN", "starting_structure": "a guess, made by putting other elements into another crystal's structure, and relaxing or resizing it with learned potentials"}, "values": {"electron_mass_mₑ": 0.85, "electron_mass_in_the_lightest_direction_mₑ": 0.53, "electron_mass_in_the_heaviest_direction_mₑ": 29, "electron_density_of_states_mass_mₑ": 1.5, "effective_density_of_conduction_states_at_300_K_per_cm3": 4.8e+19, "hole_mass_mₑ": 1.8, "hole_mass_in_the_lightest_direction_mₑ": 1.0, "hole_mass_in_the_heaviest_direction_mₑ": 3.4, "hole_density_of_states_mass_mₑ": 2.3, "effective_density_of_valence_states_at_300_K_per_cm3": 8.5e+19}, "ground_state": {"method": "r²SCAN", "program": "dft", "energy_above_hull_meV_per_atom": 16, "magnetic_order": "antiferromagnetic"}, "notes_on_the_results": {"notes": ["Electrons at 300 K, from the DFT code's levels in HSE06, without spin–orbit coupling, which isn't set up here for magnets. The sums are on a k-mesh of 2,640 points, which is filled where there are carriers. HSE06's levels were found at 424 distinct points, and give a gap of 0.63 eV. The electrons lie in one valley at Γ. The valley that holds the edge is spread out in k, with states within 26 meV of the edge up to 0.25 Å⁻¹ from it. Another minimum is 0.28 eV further from the gap, in one valley at the zone-boundary point k = (0.5, 0.5, 0).", "Over all their valleys, the conductivity mass is 0.53 mₑ along c, 0.63 along b and 29.1 normal to the bc plane, with a harmonic mean of 0.85. The density-of-states mass is 1.53 mₑ, and so the complexity factor is 2.4, which is that mass over the conductivity mass's harmonic mean in all three directions, both unrounded, to the power 3/2. Among the calculated states within 0.1 eV of the edge, the next band of its spin lies at least 0.48 eV higher at the same wavevector.", "The two spins' bands are images of each other, and valleys are counted in one spin. In these bands the largest site moment is 1.00 μB, against r²SCAN's 0.80 μB. The masses are averaged over any magnetic domains, with the moments held in their order, which a real crystal may have lost at 300 K.", "Holes at 300 K, from the DFT code's levels in HSE06, without spin–orbit coupling, which isn't set up here for magnets. The sums are on a k-mesh of 1,536 points, which is filled where there are carriers. HSE06's levels were found at 609 distinct points, and give a gap of 0.63 eV. The holes lie in one valley at the zone-boundary point k = (0.5, 0.5, 0). Another maximum is 0.18 eV further from the gap, in one valley that takes in k = (0.34, 0, −0.44) and the points equivalent to it.", "Over all their valleys, the conductivity mass is 1.05 mₑ along b, 2.48 at 6° from c and 3.36 at 6° from the normal to the bc plane, with a harmonic mean of 1.81. The density-of-states mass is 2.26 mₑ, and so the complexity factor is 1.4, which is that mass over the conductivity mass's harmonic mean in all three directions, both unrounded, to the power 3/2. Among the calculated states within 0.1 eV of the edge and the valleys within 0.2 eV, the next band of its spin lies at least 0.41 eV lower at the same wavevector.", "HSE06 can misplace one valley against another by 0.1 eV. The assured values, the least that are left with any one moved that far, though none beyond 0.2 eV is moved towards the edge, are 2.26 mₑ for the density-of-states mass and 1.4 for the complexity factor. With such a move either way, of the farther valleys too, or with none, the conductivity mass is estimated at 1.05 mₑ in whichever direction is then lightest, and 3.36 to 3.43 in the heaviest.", "HSE06 can hold up moments and open a false gap in a compound of a 4d or 5d metal that is really a metal, as many ruthenates and molybdates are.", "The remaining notes are on the crystal's structure and ground state.", "Learned potentials relaxed some other structures of this formula and put them higher, and DFT didn't calculate them, so one may still be lower.", "Spin–orbit coupling takes the ground state's density of states at the Fermi level from 0.07 to 0.17 per eV per atom."], "on_the_method": {"known_error": "We have no test on magnets or on so narrow a gap, and in our tests on 15 crystals without moments and with gaps over 1 eV, HSE06's electron masses were typically 10% from the measured ones, while holes' are less sure."}}, "run_times": {"this_property": ["HSE06 single point with band energies, 139 runs (18 atoms, 75 k-points, spin-polarised): from 2.0 min (bands at 7 k-points) to 8.1 min (bands at 8 k-points) on 16 vCPUs, summing to 7.2 h.", "PBEsol+U single point, 4 runs (18 atoms, 12 k-points, spin-polarised): 9 to 13 s each on 4 vCPUs (AMD EPYC), summing to 45 s.", "PBEsol+U search for the lowest filling of the orbitals (18 atoms, 12 k-points, spin-polarised, light settings): 23 s on 4 vCPUs (AMD EPYC).", "HSE06 single point with band energies (18 atoms, 75 k-points, bands at 6 k-points, spin-polarised): 14 min on 16 vCPUs (AMD EPYC).", "Together these used 119 vCPU-hours."]}}